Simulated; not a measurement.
{"formula": "Li2AlBS4", "space_group": "I-4", "property": "effective masses", "method": {"name": "r²SCAN without spin–orbit coupling or phonons, as the bare bands' conductivity masses, averaged over each edge's carriers at 300 K", "program": "The DFT code and BoltzTraP2 26.3.1", "known_error": "In our tests against HSE06 with spin–orbit coupling, r²SCAN's mean masses were 8% off for the electrons of 12 semiconductors and 13% off for the holes of nine, which were mostly too light."}, "notes": ["A carrier's mass is the harmonic mean over directions.", "The distance to the next band is the least at one k-point, among the states within 0.1 eV of the edge.", "The remaining notes are on the crystal's structure and ground state.", "The gap in r²SCAN is typically 20 to 30% too narrow, by our tests."], "structure": {"cell": {"a": 5.476, "c": 9.263}, "sites": [["Li", "2a", 0, 0, 0], ["Li", "2c", 0, 0.5, 0.25], ["Al", "2b", 0, 0, 0.5], ["B", "2d", 0, 0.5, 0.75], ["S", "8g", 0.1991, 0.2817, 0.6336]], "relaxed_in": "r²SCAN", "starting_structure": "a calculated one from the Alexandria database"}, "values": {"electron_mass_mₑ": 0.45, "electron_masses_by_direction_mₑ": {"in the ab plane": 0.47, "along c": 0.4}, "electron_density_of_states_mass_mₑ": 0.44, "effective_density_of_conduction_states_at_300_K_per_cm3": 7.4e+18, "conduction_bottom_at": "Γ", "distance_to_the_next_conduction_band_eV": 1.68, "hole_mass_mₑ": 1.1, "hole_masses_by_direction_mₑ": {"in the ab plane": 1.2, "along c": 0.91}, "hole_density_of_states_mass_mₑ": 1.1, "effective_density_of_valence_states_at_300_K_per_cm3": 3e+19, "valence_top_at": "Γ", "distance_to_the_next_valence_band_eV": 0.26}, "ground_state": {"method": "r²SCAN", "program": "dft", "energy_above_hull_meV_per_atom": 28, "magnetic_order": "none"}, "run_times": {"this_property": ["r²SCAN single point with band energies, 2 runs (8 atoms, 75 k-points): 7 s (bands at 21 k-points) and 11 s (bands at 67 k-points) on 4 vCPUs (Intel Xeon).", "r²SCAN single point with band energies, 4 runs (8 atoms, 75 k-points): from 4 s (bands at 268 k-points) to 12 s (bands at 320 k-points) on 16 vCPUs, summing to 30 s.", "BoltzTraP2, band interpolation and Boltzmann transport (8 atoms, 4 bands, 615 irreducible k-points): 47 s on 4 vCPUs (AMD EPYC).", "Together these used 12 vCPU-minutes."]}}